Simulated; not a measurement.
{"formula": "W2Fe5SiB2", "space_group": "P4/mbm", "property": "Bader charges", "method": {"name": "r²SCAN, with Bader's analysis of the density", "program": "our DFT code", "known_error": "In our tests on over 100 crystals, our DFT code's and VASP's mean charges of an element differed by 0.01 e in the median, and by about 0.3 e at most, in perchlorates, where our DFT code's match a calculation with all the electrons."}, "notes": ["Sites are numbered by element in the order of the structure's list, and are given only where an element's atoms differ by 0.05 e or more.", "A Bader charge is not an oxidation state: in a salt it's usually smaller, and in an alloy it also counts how the atoms share the space.", "Our own script averages the atoms' charges, and gives any maximum of the density on a bond between two like atoms of a non-metal or metalloid to those atoms.", "Electrons between the atoms, as in an electride, count as an atom's unless the density has a maximum there.", "The values leave out spin–orbit coupling.", "The remaining notes are on the crystal's structure and ground state.", "r²SCAN puts the magnetic metals Cr, Fe and Co too low in energy beside many of their compounds, so one that has been made can seem unstable, most of all where that element is among its competing phases.", "r²SCAN can give a metal moments that are too large, or that the real one lacks, and can choose the wrong order."], "values": {"mean_charges_e": {"W": 0.77, "Fe": -0.1, "Si": 0.24, "B": -0.63}, "charges_of_unlike_sites_e": {"Fe1": -0.06, "Fe2": -0.12}, "mean_basin_volumes_Å3": {"W": 13.3, "Fe": 10.0, "Si": 10.9, "B": 7.5}}, "structure": {"cell": {"a": 8.624, "c": 2.764}, "sites": [["W", "4g", 0.1781, 0.6781, 0], ["Fe", "2c", 0, 0.5, 0.5], ["Fe", "8j", 0.0627, 0.213, 0.5], ["Si", "2a", 0, 0, 0], ["B", "4g", 0.3769, 0.8769, 0]], "relaxed_in": "r²SCAN", "starting_structure": "a calculated one from the Alexandria database"}, "ground_state": {"method": "r²SCAN", "program": "our DFT code", "energy_above_hull_meV_per_atom": 121, "magnetic_order": "antiferromagnetic"}, "run_times": {"this_property": ["Our DFT code, r²SCAN single point with Bader charges (40 atoms, 250 k-points, spin-polarised): 4.6 min on 16 vCPUs (AMD EPYC)."]}}